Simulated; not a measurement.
{"formula": "Mg4Pd2CuAg", "space_group": "R-3m", "property": "relaxed structure and formation energy", "method": {"name": "r²SCAN", "program": "dft", "known_error": "On alloys and other crystals with few anions or none in our tests, it missed measured formation enthalpies by 0.05 eV per atom and volumes by 1.5% on average. Its competing phases and elements may have used any of our builds. Put on one zero, their energies agreed within 0.13 meV per atom in nine of ten, but about one magnetic run in fifty ended in another state."}, "notes": ["A learned potential took the relaxation's first steps, and DFT finished it. No distortion of lower symmetry was looked for, except any that an order of spins or orbitals brings, so the crystal may be unstable against one.", "The hull is built from a list of measured and predicted phases of these elements, in the same method. Most of those were relaxed by a learned potential and then loosely by DFT, which in a few left the potential's cell as it was.", "In our tests the cohesive energies of 22 transition metals missed by 0.4 eV per atom on average, and a compound carries its elements' errors in proportion.", "The states at the Fermi level are averaged over about 0.1 eV.", "A label such as Mg1 counts that element's sites, in the structure's order.", "The formation energy is relative to hcp Mg, fcc Pd (ferromagnetic in r²SCAN, unlike the real metal; the moments lower that metal by about 10 meV per Pd atom), fcc Cu and fcc Ag.", "Our list of phases has no other structure of this formula, so none was compared."], "values": {"formation_energy_eV_per_atom": -0.421, "energy_above_hull_meV_per_atom": 24, "cohesive_energy_eV_per_atom": 3.15, "band_gap_eV": 0.0, "states_at_fermi_level_per_eV_per_atom": 0.34, "unenhanced_sommerfeld_coefficient_mJ_per_K2_per_mol_of_atoms": 0.8, "density_g_per_cm3": 6.19, "volume_Å3_per_atom": 16.16, "magnetic_order": "none", "dimensions_of_bonding": 3, "is_polar": false, "nearest_neighbours_Å": {"Mg–Cu": 2.7, "Mg–Pd": 2.71, "Mg–Ag": 2.78}, "neighbours": {"Mg1": "1 Cu at 2.70 Å, 4 Pd (3 at 2.74 and 1 at 2.82 Å), 3 Ag at 2.78 Å and 6 Mg (3 at 3.18 and 3 at 3.26 Å)", "Mg2": "4 Pd (1 at 2.71 and 3 at 2.78 Å), 3 Cu at 2.74 Å, 1 Ag at 2.82 Å and 6 Mg (3 at 3.12 and 3 at 3.18 Å)", "Pd": "8 Mg at 2.71 to 2.82 Å, 3 Ag at 3.18 Å and 3 Cu at 3.19 Å", "Cu": "8 Mg (2 at 2.70 and 6 at 2.74 Å) and 6 Pd at 3.19 Å", "Ag": "8 Mg (6 at 2.78 and 2 at 2.82 Å) and 6 Pd at 3.18 Å"}, "lowest_mixture_of_other_formulas": [{"formula": "Mg5Pd4Ag", "space_group": "P4/mmm", "share_of_atoms": 0.357, "formation_energy_eV_per_atom": -0.617, "structure_is_from": "Alexandria"}, {"formula": "Mg3PdAg2", "space_group": "P4/mmm", "share_of_atoms": 0.268, "formation_energy_eV_per_atom": -0.381, "structure_is_from": "Alexandria"}, {"formula": "MgCu2", "space_group": "Fd-3m", "share_of_atoms": 0.188, "formation_energy_eV_per_atom": -0.126, "structure_is_from": "the Materials Project"}, {"formula": "Mg2Pd", "space_group": "Fd-3m", "share_of_atoms": 0.188, "formation_energy_eV_per_atom": -0.528, "structure_is_from": "the Materials Project"}], "energy_above_that_mixture_meV_per_atom": 24}, "structure": {"cell": {"a": 4.502, "c": 22.086}, "sites": [["Mg", "6c", 0, 0, 0.1221], ["Mg", "6c", 0, 0, 0.3725], ["Pd", "6c", 0, 0, 0.2498], ["Cu", "3a", 0, 0, 0], ["Ag", "3b", 0, 0, 0.5]], "relaxed_in": "r²SCAN", "before_relaxation": {"source": "a calculated one from the Alexandria database", "space_group": "R-3m", "cell": {"a": 4.557, "c": 22.256}, "sites": [["Mg", "6c", 0, 0, 0.122], ["Mg", "6c", 0, 0, 0.3727], ["Pd", "6c", 0, 0, 0.2497], ["Cu", "3a", 0, 0, 0], ["Ag", "3b", 0, 0, 0.5]]}}, "notes_on_the_results": {"notes": ["No lower state came from starting with parallel spins."]}, "run_times": {"relaxation_and_ground_state": ["The learned potential PET-MAD, first guess at the structure, which DFT may not use (8 atoms): 16 s on 4 vCPUs (AMD EPYC).", "r²SCAN single point, 5 runs (8 atoms): from 6 s (256 k-points, spin-polarised, light settings) to 16 s (864 k-points) on 4 vCPUs (AMD EPYC), summing to 45 s.", "r²SCAN relaxation (8 atoms, 338 k-points, 4 steps): 15 s on 4 vCPUs (AMD EPYC).", "r²SCAN relaxation (8 atoms, 864 k-points, 4 steps): 10 s on 16 vCPUs (AMD EPYC).", "r²SCAN single point with band energies (8 atoms, 392 k-points, bands at 180 k-points): 9 s on 16 vCPUs (AMD EPYC).", "Together these used 10 vCPU-minutes."]}}